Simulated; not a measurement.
{"formula": "Zn2Si2AsP3", "space_group": "C2", "property": "a calculation that gave no result", "of": {"calculation": "a switching path"}, "method": {"name": "a switching path, for the crystal as relaxed in r²SCAN", "program": "The DFT code for the ground state"}, "notes": ["The remaining notes are on the crystal's structure and ground state.", "The gap in r²SCAN is typically 20 to 30% too narrow, by our tests."], "structure": {"cell": {"a": 11.868, "b": 5.424, "c": 5.442, "beta": 116.99}, "sites": [["Zn", "4c", 0.1287, 0, 0.8703], ["Si", "4c", 0.1268, 0.5136, 0.3822], ["As", "2a", 0, 0.2696, 0], ["P", "2b", 0, 0.7427, 0.5], ["P", "4c", 0.2499, 0.7595, 0.268]], "relaxed_in": "r²SCAN", "starting_structure": "a calculated one from the Materials Project"}, "ground_state": {"method": "r²SCAN", "program": "dft", "energy_above_hull_meV_per_atom": 4, "magnetic_order": "none"}, "notes_on_the_results": {"notes": ["The polarisation would be the change from a reference, a non-polar structure halfway to the reversed crystal, and each one that DFT was given couldn't be relaxed, or changed too far as it relaxed. The search found only far references, which take a large shear, or a shift of over 1.2 Å for some atom or 0.56 Å as a root mean square. A real crystal may well not switch by so long a route. Of six far references that were found, DFT was given only the one that a learned potential, PET-OMat, chose after relaxing each itself. No value here is the potential's."]}, "run_times": {"this_calculation": ["The learned potential PET-OMat, screening of polarisation-switching paths (8 atoms, 6 paths): 25 s on 4 vCPUs (AMD EPYC).", "r²SCAN relaxation (8 atoms, 64 k-points, 28 steps): 45 s on 4 vCPUs (AMD EPYC).", "r²SCAN relaxation, 2 runs (8 atoms): 13 s (336 k-points, 9 steps) and 21 s (640 k-points, 7 steps) on 16 vCPUs (AMD EPYC).", "Together these used 14 vCPU-minutes."]}}